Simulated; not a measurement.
{"formula": "Lu2CAt2", "space_group": "P-3m1", "property": "refractive index and optical absorption", "method": {"name": "r²SCAN+rVV10 by independent particles, moved to HSE06's gap, without excitons, local fields, phonons or spin–orbit coupling", "program": "dft", "known_error": "In our test on PbTe, whose gap spin–orbit coupling nearly closes, this method falsely made it a solar cell of 28% efficiency."}, "notes": ["Local fields would lower the index and the absorption most for light polarised perpendicular to its layers. In our tests on four layered semiconductors, that index less the one within the layers was 0.2 to 0.6 too high, so a large birefringence may be half the real one, and a small one many times too small or of the wrong sign. If p, d or f levels of At form a band edge, spin–orbit coupling mixes them, which can shrink the spread between polarisations.", "The onsets share the error of HSE06's gap. We have no test against measurement on compounds of Po or At, and in our tests on 56 of Tl, Pb or Bi, HSE06 without spin–orbit coupling missed the measured gap by 0.5 eV on average, and was usually too wide.", "The remaining notes are on the crystal's structure and ground state.", "Nearly all the compounds of At from which the hull is built are copies of like elements' compounds, so a missing competing phase is likelier than usual.", "Spin–orbit coupling, left out unless a result names it, is strong in At. In our r²SCAN tests it raised four astatides' formation energies by 0.2 eV per At atom, lowered KAtF₄'s by as much, and narrowed the astatides' gaps by up to 0.9 eV.", "With spin–orbit coupling a gap in r²SCAN+rVV10 is usually too narrow, so it needn't be nearer the real one than the gap without."], "caution": "Some of these results are doubtful; see the notes after them.", "values": {"refractive_index_at_long_wavelengths": 2.93, "electronic_permittivity": 8.58, "refractive_index_at_589_nm": 3.11, "refractive_index_at_589_nm_by_polarisation": {"across c": 3.21, "along c": 3.05}, "birefringence_at_long_wavelengths": 0.301, "birefringence_at_589_nm": 0.163, "abbe_number": null, "onset_of_direct_absorption_at_1_per_μm_eV": 1.74, "onset_above_band_gap_eV": 1.14, "onset_of_direct_absorption_at_10_per_μm_eV": 1.77, "direct_absorption_at_589_nm_per_μm": 21, "efficiency_of_an_ideal_solar_cell_0.5_μm_thick_by_direct_absorption_percent": 6.0}, "structure": {"cell": {"a": 3.813, "c": 10.541}, "sites": [["Lu", "2d", "1/3", "2/3", 0.1176], ["C", "1a", 0, 0, 0], ["At", "2d", "1/3", "2/3", 0.6722]], "relaxed_in": "r²SCAN+rVV10", "starting_structure": "a guess, made by putting other elements into another crystal's structure, with its cell estimated from like compounds, by learned potentials and a fit to DFT's volumes"}, "ground_state": {"method": "r²SCAN+rVV10", "program": "dft", "energy_above_hull_meV_per_atom": 0, "magnetic_order": "none"}, "notes_on_the_results": {"notes": ["Spin–orbit coupling takes much of HSE06's gap, so this spectrum, which lacks it, may be far from the real one.", "Every transition is moved up by 0.46 eV, which makes the least direct gap 1.74 eV, as in HSE06. The band gap in HSE06 is 0.60 eV, and without phonons nothing is absorbed between the two.", "The transition across r²SCAN+rVV10's least direct gap, at L, is allowed: its Kane energy 2|p|²/m is 2.05 eV, as a mean over polarisations (3.1 across c and 0.00 along c).", "Some polarisation reaches 1 per μm at 1.74 eV, and at 1.98 eV all of them do, a spread of 0.23 eV. By axis, it is first reached at 1.74 eV across c and 1.98 eV along c.", "Up to 9 eV, the mean ε₂, smoothed by 0.1 eV, has peaks of 6.5 at 2.0 eV and 10 at 6.9 eV.", "Light of 589 nm lies above the direct gap, so the index there is the real part of a complex one, which we haven't tested and which can change fast with the wavelength. The mean index doesn't rise from 656 nm to 486, where it is 3.47 and 2.95, so it has no Abbe number.", "Sunlight (AM1.5G) offers 62.1 mA/cm² above the band gap of 0.60 eV, of which a film 500 nm thick on a mirror, with no reflection at its front, absorbs 21.2 by direct transitions. With only the radiative loss of a perfect absorber with that gap, a film's efficiency would be 6.0%. With so indirect a gap a real film also absorbs with a phonon's help, as silicon does, and could be far more efficient.", "Spin–orbit coupling, which is left out, leaves little or no band gap, and may move the onsets too. A solar cell's efficiency could be far from this one.", "The remaining notes are on the crystal's structure and ground state.", "In r²SCAN+rVV10, a gap as narrow as this crystal's is often half the real one, or less.", "Spin–orbit coupling takes the ground state's density of states at the Fermi level from 0.00 to 0.15 per eV per atom."]}, "run_times": {"this_property": ["HSE06 single point with band energies (5 atoms, 144 k-points, bands at 3 k-points): 54 s on 16 vCPUs (Intel Xeon).", "r²SCAN+rVV10 single point with independent-particle optics, 2 runs (5 atoms, 243 k-points): 17 s (1 k-point for the optics, 19 empty bands) and 5.4 min (35 empty bands, k·p interpolation between the k-points) on 4 vCPUs (AMD EPYC).", "Together these used 37 vCPU-minutes."]}}